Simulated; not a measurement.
{"formula": "ScZrSn", "space_group": "P4/nmm", "property": "plasma frequency and Fermi velocity", "method": {"name": "r²SCAN", "program": "The DFT code and BoltzTraP2 26.3.1", "known_error": "In our tests on 28 metals, its plasma frequencies missed the measured ones by 13% in the median and were mostly too high, most of all in the magnets Fe and FeSn, at 1.7 and 2.6 times the measured."}, "notes": ["BoltzTraP2 interpolated the bands from 147 irreducible k-points. The sums over the Fermi surface are at 300 K, without spin–orbit coupling. The plasma frequency is Drude's, unscreened. All electrons are taken to have one mean free path λ, which isn't calculated. Correlations that make electrons heavier are left out."], "values": {"plasma_frequency_eV": 2.72, "rms_fermi_velocity_1e5_m_per_s": 3.58, "resistivity_times_mean_free_path_1e-16_ohm_m2": 24.9, "lowest_plasma_frequency_eV": 1.43, "highest_plasma_frequency_eV": 3.18, "resistivity_times_mean_free_path_along_best_axis_1e-16_ohm_m2": 18.5, "resistivity_times_mean_free_path_along_worst_axis_1e-16_ohm_m2": 79.8}, "structure": {"origin_choice": 2, "cell": {"a": 4.254, "c": 7.888}, "sites": [["Sc", "2c", 0.25, 0.25, 0.336], ["Zr", "2a", 0.75, 0.25, 0], ["Sn", "2c", 0.25, 0.25, 0.7175]], "relaxed_in": "r²SCAN", "starting_structure": "a calculated one from the Alexandria database"}, "ground_state": {"method": "r²SCAN", "program": "dft", "energy_above_hull_meV_per_atom": 1, "magnetic_order": "none"}, "notes_on_the_results": {"notes": ["The plasma frequency is 3.18 eV in the ab plane and 1.43 along c, with a root mean square of 2.72. On their own k-mesh, these sums have 0.53 states per eV and atom at the Fermi level.", "The resistivity times λ is 18.5 × 10⁻¹⁶ Ω m² in the ab plane and 79.8 along c, with a harmonic mean of 24.9."]}, "run_times": {"this_property": ["r²SCAN single point with band energies, 2 runs (6 atoms, 294 k-points): 11 s (bands at 60 k-points) and 14 s (bands at 147 k-points) on 4 vCPUs (AMD EPYC).", "r²SCAN single point with band energies (6 atoms, 294 k-points, bands at 320 k-points): 12 s on 16 vCPUs (AMD EPYC).", "BoltzTraP2, band interpolation and Boltzmann transport, 2 runs (6 atoms, 6 bands): 3 s (147 irreducible k-points) and 4 s (60 irreducible k-points) on 4 vCPUs (Intel Xeon).", "Together these used 5.3 vCPU-minutes."]}}